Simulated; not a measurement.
{"property": "capture of carriers at a defect's level", "host": "Hf₀.₅Zr₀.₅O₂ in hafnia's polar orthorhombic form, with Hf and Zr in alternate (001) planes", "formula": "HfZrO4", "space_group": "Pc", "defect": "Al on a site of Zr next to Si on a site of Hf", "symbol": "Al_Zr–Si_Hf", "level": "(+2/+1)", "series": ["Capture at the levels of Al_Zr–Si_Hf in Hf₀.₅Zr₀.₅O₂ in hafnia's polar orthorhombic form, with Hf and Zr in alternate (001) planes", "Capture at the (+2/+1) level of Al_Zr in Hf₀.₅Zr₀.₅O₂ in hafnia's polar orthorhombic form, with Hf and Zr in alternate (001) planes, alone and with a neighbouring defect", "Capture at the (+2/+1) level of Si_Hf in Hf₀.₅Zr₀.₅O₂ in hafnia's polar orthorhombic form, with Hf and Zr in alternate (001) planes, alone and with a neighbouring defect"], "method": "Every value is calculated by DFT, and not measured, in our plane-wave PAW DFT code. Each is under its method's name: the screened hybrid HSE06; DD-r²SCAN, which is r²SCAN with a share of 1/ε∞ = 0.205 of unscreened exact exchange; the middle-range hybrid HISS; or plain r²SCAN, whose gap is too narrow. The cell has 144 sites, on r²SCAN's lattice, with one mean-value k-point and smooth cutoffs centred on 510 eV (HSE06 and HISS) and 540 eV (DD-r²SCAN and r²SCAN). Each charge's start came from a search of many sites, shapes and spins in r²SCAN and HSE06, on an earlier build. HSE06 relaxed those starts. To find two states that a downhill path joins, one charge's structure is then given the other charge and relaxed. Each method relaxed both states at those spins, and followed each along the line through the minima, with closed shells kept unpolarised. Lower electronic states were searched for at both minima's structures, and not at the other points. The points take a looser SCF tolerance than the default, which moved a test's energy by under 0.2 meV. Where the carrier leaves its orbital on the defect, the difference of the two curves is extended as a straight line. Levels have Kumagai and Oba's correction (Phys. Rev. B 89, 195205), and count from that method's own band edges. The ions beyond the cell are added, as a second vibration that a point charge displaces, to the relaxation energies, Huang–Rhys factors, light, barriers and cross-sections. Cross-sections follow Alkauskas, Yan and Van de Walle (Phys. Rev. B 90, 075202), on each method's anharmonic curves. All take HSE06's electron–phonon coupling with the bands within 26 meV of the edge, uncorrected for the cell's charge, and a point charge's Sommerfeld factor at HSE06's harmonic mean mass. That analysis is by our own code. There is no spin–orbit coupling, dispersion term, vibrational entropy or narrowing of the gap by vibrations.", "lab_check": {"result": "This kind missed most of the marks that were set before it was compared with measurements. Only its levels passed. The figures are HSE06's, mostly for Si, Ge and GaN, and no gate oxide or silicon nitride was checked.", "levels": "Passed in HSE06 and DD-r²SCAN, and missed in the other two. 55 of 57 were found, and missed by 0.13 eV on average (10% of the gap), and by up to 0.67. DD-r²SCAN's missed by 0.13, HISS's by 0.18 and r²SCAN's by 0.28. Differences within a host missed by 0.14 eV, which is 90% of their mean size, though those over 0.2 eV had the right sign in 93% of pairs. The only three in oxides (Ga₂O₃ and ZnO) were all about 0.4 eV too shallow (34 to 71% of their depth). HSE06's gaps of GaN and AlN are 8% too narrow, and the other hybrids' 5 to 16% too wide. Oxides' gaps may be further off.", "relaxation_energies": "Missed. 20 were too large by 0.17 eV on average (53% of the measured mean), as an offset and not a factor, and the other hybrids' were larger still. In GaN about 0.07 eV of that comes from how the measured ones are defined. Changes within a host were good to 28%, and those over 0.1 eV had the right sign in 96% of pairs. Ten phonon energies were 37% too low, largely as they leave out the ions beyond the cell.", "light": "Missed. All 16 energies were too low, by 0.45 eV on average (17%; DD-r²SCAN's missed by 12% and HISS's by 11%) and by up to 1.3 in ZnO, though changes over 0.2 eV within a host all had the right sign. Ten widths in GaN were within 11% on average, but their order was unreliable.", "cross_sections": "Missed badly. 30 of 44 got a value. The 16 that release under three times their relaxation energy were off by a median factor of 10, and by up to 10⁵. The other 14 were off by a median factor of about 6,000, and by up to 10¹⁰ or more, nearly all too low, as were all 7 at attractive centres.", "barriers": "Missed. The cross-sections' own had a value for only 11, which missed by 0.02 eV on average, or as much as their size. Of the 16 classical barriers on the curves, 8 were under 0.1 eV, and the rest were 0.12 to 2.3 eV. So a high barrier or a small cross-section here doesn't show that the real capture is slow."}, "known_error": "A random sample, of 69 levels of 25 defects, was repeated in HSE06 in a cell about twice as large, at one k-point. In gaps over 2 eV the levels moved by 0.3% of the gap on average, the relaxation energies by 1.5% of their mean and the barriers by 5% of theirs. In narrower gaps those were 1.3%, 7% and 27%, the last mostly in a few cases. Cross-sections typically moved under twofold, but at worst by over 10⁵ (in Ge). By the later, fuller set of those repeats, about one in nine distances between the minima, and one in seven Huang–Rhys factors, moved by 10% or more. Searching 26 crossings in all coordinates changed their barriers by about 20% of their mean, and lowered 5 by over 0.1 eV. In a small cell, VASP's HSE06 repeated 172 sums of the two relaxation energies to 0.3% of their mean in the wider gaps, and to 0.5% in the narrower. In one more it ended in another electronic state, and was 55% higher. A barrier that rests on an extended curve is rough. Searching 61 defects again, with three times the random moves, found a lower state at 7 of their 183 stable charges (4%).", "definitions": "Q is the mass-weighted distance along the straight line from the higher charge's minimum (x = 0) to the lower's (x = 1). A charge's relaxation energy is its energy at the other's structure above its own minimum. Its phonon energy is from the cell's curvature along Q about that minimum, and its Huang–Rhys factor counts the phonons in its relaxation. A barrier on the curves is the least classical energy at which the two states meet, with the carrier at its band's edge. Tunnelling or a crossing off the line can make a real activation energy far lower, and a repulsive centre's field adds to it. Marcus's is (released − λ)²/4λ, for the mean relaxation energy λ, where the two are within twofold. A capture is inverted if it releases more than the final charge's relaxation energy. Light's energies are vertical ones, between the level and that band's edge. They're given where they lie in the gap and both charges keep the carrier on the defect, and don't show that it glows. A width is at half height, for a Gaussian. It takes one vibration along the line for all those in the cell, and so is narrower than they would give wherever soft and stiff ones both take part. A cross-section is for direct capture by many phonons alone, into one final structure, and is the coefficient over √(3kT/m), with the density-of-states mass. It leaves out capture through excited or hydrogen-like states, other vibrations, Auger capture and light, so a real one can be far larger. The carrier is taken to be in its band, though many oxides trap holes by themselves. A host's atom between the sites, with an empty site beside it, has sometimes just swung aside by about 1 Å, with its bonds whole. A small v is a vacancy.", "notes_with_values_in_HSE06_unless_they_name_another_method": ["In this host HSE06 traps a hole with no defect, about 0.35 eV from its band's edge. So a defect binds one only by as much as its level is deeper than that.", "Some of these results are doubtful; see the notes after them."], "band_gap_eV": {"HSE06": 5.62, "DD-r²SCAN": 6.33, "HISS": 6.49, "r²SCAN": 4.47}, "level_above_valence_band_eV": {"HSE06": 0.79, "DD-r²SCAN": 1.23, "HISS": 1.36, "r²SCAN": 0.09}, "distance_between_the_minima_u½Å": {"HSE06": 3.33, "DD-r²SCAN": 3.4, "HISS": 3.47, "r²SCAN": 2.93}, "longest_move_of_an_atom_Å": {"HSE06": 0.28, "DD-r²SCAN": 0.28, "HISS": 0.3, "r²SCAN": 0.23}, "part_of_each_relaxation_energy_from_ions_beyond_the_cell_eV": 0.29, "states": [{"charge": 2, "net_spin_μB": 3, "structure_in_HSE06": "One Si lies 0.92 Å from a 7-fold site of Hf, with 4 O at 1.62 to 1.68 Å. One Al lies 0.43 Å from a 7-fold site of Zr, with 6 O at 1.88 to 2.04 Å. Those two atoms are 3.19 Å apart. Of the host's other atoms, these have drawn together: O–Hf from 3.44 to 2.60 Å.", "relaxation_is_a_rough_one_from_an_extended_curve_in": "HSE06, DD-r²SCAN and r²SCAN", "relaxation_energy_eV": {"HSE06": 1.35, "DD-r²SCAN": 1.49, "HISS": 1.65, "r²SCAN": 0.94}, "phonon_energy_meV": {"HSE06": 31, "DD-r²SCAN": 31, "HISS": 32, "r²SCAN": 28}, "Huang_Rhys_factor": {"HSE06": 38.0, "DD-r²SCAN": 42.0, "HISS": 46.0, "r²SCAN": 27.0}}, {"charge": 1, "net_spin_μB": 2, "structure_in_HSE06": "One Si lies 0.92 Å from a 7-fold site of Hf, with 4 O at 1.62 to 1.68 Å. One Al lies 0.31 Å from a 7-fold site of Zr, with 6 O at 1.88 to 2.28 Å. Those two atoms are 3.16 Å apart. Of the host's other atoms, these have drawn together: O–Hf from 3.44 to 2.60 Å.", "relaxation_energy_eV": {"HSE06": 1.5, "DD-r²SCAN": 1.55, "HISS": 1.64, "r²SCAN": 1.11}, "phonon_energy_meV": {"HSE06": 32, "DD-r²SCAN": 32, "HISS": 33, "r²SCAN": 33}, "Huang_Rhys_factor": {"HSE06": 41.0, "DD-r²SCAN": 42.0, "HISS": 45.0, "r²SCAN": 28.0}}], "electron_capture": {"reaction": "Al_Zr–Si_Hf(+2) + e⁻ → Al_Zr–Si_Hf(+1)", "centre": "attractive", "energy_released_eV": {"HSE06": 4.83, "DD-r²SCAN": 5.1, "HISS": 5.14, "r²SCAN": 4.38}, "barrier_rests_on_an_extended_curve_in": "HSE06, DD-r²SCAN, HISS and r²SCAN", "barrier_on_the_curves_eV": {"DD-r²SCAN": "over 2.5", "HISS": "over 2.5", "r²SCAN": "over 2.5"}, "Marcus's_barrier_eV": {"HSE06": 2.04, "DD-r²SCAN": 2.1, "HISS": 1.85, "r²SCAN": "over 2.5"}, "emitted_light_eV": {"HSE06": 3.33, "DD-r²SCAN": 3.55, "HISS": 3.5, "r²SCAN": 3.27}, "its_width_at_0_K_eV": {"HSE06": 0.56, "DD-r²SCAN": 0.57, "HISS": 0.58}, "doubts_on_the_cross_section": "In HSE06 the capture releases over three times its relaxation energy, where one vibration gives far too little, and other routes usually take over. An attractive centre often captures much faster through its hydrogen-like states.", "direct_multiphonon_cross_section_at_300_K_cm²": {"HSE06": "under 1e-24", "DD-r²SCAN": "under 1e-24", "HISS": "under 1e-24", "r²SCAN": "under 1e-24"}, "in_HSE06": {"coupling_eV_per_u½Å": 0.0048, "coupling_taken_at": "Al_Zr–Si_Hf(+2)", "Sommerfeld_factor_at_300_K": 18.0}}, "hole_capture": {"reaction": "Al_Zr–Si_Hf(+1) + h⁺ → Al_Zr–Si_Hf(+2)", "centre": "repulsive", "energy_released_eV": {"HSE06": 0.79, "DD-r²SCAN": 1.23, "HISS": 1.36, "r²SCAN": 0.09}, "barrier_rests_on_an_extended_curve_in": "HSE06, DD-r²SCAN and r²SCAN", "barrier_on_the_curves_eV": {"HSE06": 0.07, "DD-r²SCAN": 0.01, "HISS": 0.02}, "Marcus's_barrier_eV": {"HSE06": 0.07, "DD-r²SCAN": 0.01, "HISS": 0.01, "r²SCAN": 0.21}, "absorbed_light_that_frees_the_carrier_eV": {"HSE06": 2.29, "DD-r²SCAN": 2.78, "HISS": 3.0, "r²SCAN": 1.2}, "direct_multiphonon_cross_section_at_300_K_cm²": {"HSE06": 2.6e-17, "DD-r²SCAN": 2e-16, "HISS": 1.8e-16, "r²SCAN": 5.5e-20}, "its_range_among_the_hybrids_in_decades": 0.9, "in_HSE06": {"coupling_eV_per_u½Å": 0.025, "coupling_taken_at": "Al_Zr–Si_Hf(+2)", "Sommerfeld_factor_at_300_K": 0.016, "coefficient_at_300_K_cm³_per_s": 1.9e-10, "cross_section_cm²": {"150 K": 3.7e-18, "450 K": 6.6e-17}, "its_activation_energy_near_300_K_eV": 0.07}}, "agreement_between_methods": {"the_level_lies": {"in the gap's lower half": "HSE06, DD-r²SCAN, HISS and r²SCAN"}, "the_lower_barrier_on_the_curves_is": {"the hole's": "HSE06, DD-r²SCAN, HISS and r²SCAN"}, "the_electron's_capture_is": {"inverted": "HSE06, DD-r²SCAN, HISS and r²SCAN"}, "the_hole's_capture_is": {"not inverted": "HSE06, DD-r²SCAN, HISS and r²SCAN"}, "range_of_λ_among_the_hybrids_as_percent_of_its_mean": 15}, "atoms_in_HSE06": {"orbital_that_takes_the_carrier": "By Löwdin's projections at x = 0.5 and one k-point, which can make like atoms differ, it has 72% on O9 (mostly p), 6% on O10 (mostly p) and 5% on O5 (mostly p), and 3% on the half of the atoms that is furthest from the defect.", "bonds_and_near_distances_that_change_most_Å_from_+2_to_+1": ["O8–Al1 1.957 → 2.281", "Zr1–O9 2.420 → 2.180", "Hf1–O9 2.367 → 2.140", "Hf1–O12 2.230 → 2.385", "O9–Al1 2.037 → 1.900", "Zr1–O11 2.233 → 2.323"], "columns": "atom | place at x = 0, in Å from the defect's middle | move to x = 1, in Å | moments at x = 0 and 1, in μB | Bader charges likewise", "nearest_atoms": ["Si1 | 1.32 0.10 0.89 | 0.00 0.00 -0.01 | 0.01 0.01 | 3.29 3.29", "Al1 | -1.32 -0.10 -0.89 | 0.14 -0.21 -0.12 | 0.01 0.00 | 2.59 2.59", "O1 | 1.27 -1.52 0.77 | 0.00 0.00 0.00 | 0.02 0.02 | -1.56 -1.56", "O2 | 2.62 0.83 0.18 | 0.01 0.01 0.01 | 0.01 0.01 | -1.54 -1.54", "O3 | 0.81 0.78 2.32 | 0.00 0.00 -0.01 | 0.00 0.00 | -1.55 -1.55", "O4 | 0.13 0.81 -0.06 | 0.00 -0.03 -0.02 | 0.00 0.00 | -1.60 -1.60", "O5 | -2.64 -1.13 -1.73 | -0.02 -0.04 -0.04 | 0.04 0.00 | -1.43 -1.45", "O6 | -1.51 -1.14 0.70 | -0.01 -0.01 -0.03 | 0.01 0.00 | -1.47 -1.48", "O7 | -1.87 1.13 -2.25 | 0.06 -0.08 -0.01 | 0.00 0.00 | -1.48 -1.48", "O8 | -2.32 1.18 0.21 | 0.00 0.05 0.03 | 0.00 0.00 | -1.45 -1.40", "O9 | -0.15 -1.52 -1.76 | 0.07 -0.13 -0.02 | 0.82 0.00 | -0.89 -1.48", "O10 | 2.53 -1.15 -1.89 | 0.10 0.01 0.00 | 0.05 0.01 | -1.33 -1.35", "Zr1 | 1.78 -2.79 -1.06 | -0.09 0.08 -0.04 | 0.00 0.00 | 2.74 2.75", "Hf1 | -0.63 -2.83 -3.67 | 0.03 0.08 0.13 | 0.00 0.00 | 2.78 2.79", "O11 | 3.30 -3.81 -2.35 | -0.01 0.00 -0.03 | 0.00 0.00 | -1.38 -1.38", "O12 | -2.23 -3.82 -4.86 | -0.02 -0.01 -0.01 | 0.00 0.00 | -1.39 -1.38"]}, "curves_in_HSE06": {"columns": "x | Q in u½Å | the cell's energy in eV above its own minimum, of Al_Zr–Si_Hf(+2) | of Al_Zr–Si_Hf(+1). Brackets mark a point that the curve leaves out, as one charge's electrons are changing their state there or before it, and a dash one that wasn't obtained.", "points": ["-1.26 | -4.19 | 2.656 | –", "-0.97 | -3.24 | 1.441 | –", "-0.67 | -2.23 | 0.628 | –", "-0.35 | -1.15 | 0.157 | (1.576)", "0.00 | 0.00 | 0.000 | 1.212", "0.25 | 0.83 | 0.074 | 0.699", "0.50 | 1.67 | 0.287 | 0.321", "0.75 | 2.50 | 0.614 | 0.083", "1.00 | 3.33 | (0.934) | 0.000", "1.33 | 4.42 | (1.093) | 0.159", "1.63 | 5.42 | – | 0.624", "1.92 | 6.39 | – | 1.427", "2.21 | 7.35 | – | 2.630"]}, "host_crystal": {"primitive_cell_Å": ["0.0000 5.0511 0.0000", "-0.0077 0.0000 5.0781", "5.2654 0.0000 -0.0080"], "supercell_matrix": [[-2, 1, -1], [1, -2, -1], [-1, -2, 1]], "nearest_image_Å": 12.5, "means_over_directions_in_r²SCAN": {"optical_permittivity": 4.88, "static_permittivity": 23.6, "mean_longitudinal_optical_phonon_meV": 83}, "masses_of_one_band_and_valley_in_HSE06": {"electron": {"density_of_states": 1.8, "harmonic_mean": 1.8}, "hole": {"density_of_states": 2.5, "harmonic_mean": 1.7}}}, "notes_on_the_results": {"notes_with_values_in_HSE06_unless_they_name_another_method": ["The search for starts, in HSE06 or r²SCAN, met a state well under its own lowest Al_Zr–Si_Hf(+2), at this charge or another, in which the host had rearranged further or another defect had formed. That state wasn't taken as a start.", "In the search for starts Al_Zr–Si_Hf(+2) had another spin within 0.1 eV, so its spin is undecided.", "In r²SCAN the search's lowest Al_Zr–Si_Hf(+2) had a net spin of 1 μB, but that method's values here are at HSE06's spin.", "The search for starts, in HSE06 or r²SCAN, met a state well under its own lowest Al_Zr–Si_Hf(+1), at this charge or another, in which the host had rearranged further or another defect had formed. That state wasn't taken as a start.", "In r²SCAN the carrier changes its orbital on the defect between the minima. The curves keep to one orbital, so barriers beyond that change are less sure."]}, "run_times": ["HSE06 relaxation and search for lower electronic states in our DFT code, 3 runs (144 atoms): 38 to 65 s each on one H100.", "HSE06 in our DFT code: both charges' relaxations, the points of both curves, and the searches for lower electronic states (144 atoms): 262 s on one H100.", "HSE06 relaxation of the perfect supercell, and band edges in the primitive cell, in our DFT code (144 atoms): 24 s on one H200.", "HSE06 electron–phonon couplings with the band edges in our DFT code (144 atoms): 105 s on one H100.", "DD-r²SCAN in our DFT code: both charges' relaxations, the points of both curves, and the searches for lower electronic states (144 atoms): 411 s on one H100.", "DD-r²SCAN relaxation of the perfect supercell, and band edges in the primitive cell, in our DFT code (144 atoms): 24 s on one H200.", "HISS in our DFT code: both charges' relaxations, the points of both curves, and the searches for lower electronic states (144 atoms): 392 s on one H100.", "HISS relaxation of the perfect supercell, and band edges in the primitive cell, in our DFT code (144 atoms): 34 s on one H200.", "r²SCAN in our DFT code: both charges' relaxations, the points of both curves, and the searches for lower electronic states (144 atoms): 1,387 s on 32 vCPUs (Intel Xeon 6975P-C).", "r²SCAN relaxation of the perfect supercell, and band edges in the primitive cell, in our DFT code (144 atoms): 17 s on 32 vCPUs (AMD EPYC)."]}